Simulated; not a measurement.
{"formula": "Ba2Ti7O16", "space_group": "R-3", "property": "Seebeck coefficient against doping and temperature", "of": {"carriers": "electrons"}, "method": {"name": "Boltzmann equation at a constant relaxation time, on r²SCAN's bands with spin–orbit coupling", "program": "The DFT code and BoltzTraP2 26.3.1", "known_error": "In our only tests with gaps over 1 eV in r²SCAN, on three oxides and TiCoSb, whose gaps reach 2.2 eV, it fell short of all 14 measured coefficients, typically by a third. Our checks add no k-points between the lines that a note describes, so a value can occasionally be off by several times what they show, above all where many bands cross near an edge, as in a supercell."}, "notes": ["Each mass is that of one parabolic band with as many electrons and the same conductivity or Seebeck coefficient.", "The values without an axis are for grains of all orientations side by side.", "While one sign of carrier conducts, the coefficient depends on how the relaxation time changes with energy, and not on its length. The second set of values has scattering in proportion to the density of states, which in doped crystals missed measurements by more, nearly always falling short, and sometimes had the wrong sign.", "Doping only moves the Fermi level in the static crystal's bands, which is crude at 10²¹ per cm³. Phonon drag and polarons are left out, and whether the crystal can be so doped or so heated isn't calculated.", "The remaining notes are on the crystal's structure and ground state.", "The gap in r²SCAN is typically 20 to 30% too narrow, by our tests."], "caution": "Some of these results are doubtful; see the notes after them.", "values": {"net_doping_per_cm3": [1e+18, 1e+19, 1e+20, 1e+21], "seebeck_coefficient_microvolt_per_K": {"300 K": [-815, -616, -418, -220], "600 K": [-860, -662, -463, -264], "900 K": [-881, -682, -484, -284]}, "seebeck_coefficient_with_scattering_by_density_of_states_microvolt_per_K": {"300 K": [-836, -638, -440, -245], "600 K": [-877, -678, -480, -279], "900 K": [-889, -690, -492, -291]}, "seebeck_coefficient_by_axis_microvolt_per_K": {"a": {"300 K": [-793, -595, -396, -199], "600 K": [-848, -650, -451, -253], "900 K": [-873, -674, -476, -277]}, "c": {"300 K": [-836, -637, -438, -237], "600 K": [-869, -671, -472, -271], "900 K": [-886, -688, -489, -289]}}, "conductivity_over_relaxation_time_1e18_per_ohm_m_s": {"300 K": [0.0039, 0.039, 0.39, 3.8], "600 K": [0.0035, 0.035, 0.35, 3.5], "900 K": [0.0032, 0.032, 0.32, 3.2]}, "conductivity_over_relaxation_time_by_axis_1e18_per_ohm_m_s": {"a": {"300 K": [0.0029, 0.029, 0.29, 2.6], "600 K": [0.0023, 0.023, 0.23, 2.2], "900 K": [0.002, 0.02, 0.2, 1.9]}, "c": {"300 K": [0.006, 0.06, 0.6, 6.1], "600 K": [0.006, 0.06, 0.6, 6.1], "900 K": [0.0057, 0.057, 0.57, 5.7]}}, "fermi_level_above_the_conduction_band_bottom_eV": {"300 K": [-0.19, -0.13, -0.07, -0.01], "600 K": [-0.42, -0.31, -0.19, -0.06], "900 K": [-0.67, -0.49, -0.31, -0.12]}, "conductivity_mass_in_electron_masses": {"300 K": [7.2, 7.2, 7.2, 7.5], "600 K": [8.0, 8.0, 8.0, 8.1], "900 K": [8.7, 8.7, 8.7, 8.8]}, "seebeck_mass_in_electron_masses": {"300 K": [12, 12, 12, 11], "600 K": [8.6, 8.5, 8.5, 8.2], "900 K": [6.7, 6.7, 6.7, 6.4]}, "highest_power_factor_over_relaxation_time_1e10_W_per_m_K2_s": {"300 K": 18, "600 K": 24, "900 K": 26}, "doping_at_that_power_factor_per_cm3": {"300 K": 1e+21, "600 K": 1e+21, "900 K": 1e+21}, "seebeck_coefficient_at_that_power_factor_microvolt_per_K": {"300 K": -220, "600 K": -264, "900 K": -284}, "gap_of_these_bands_eV": 2.85}, "structure": {"cell": {"a": 6.168, "c": 25.366}, "sites": [["Ba", "6c", 0, 0, 0.3337], ["Ti", "3a", 0, 0, 0], ["Ti", "18f", 0.0021, 0.3681, 0.8818], ["O", "6c", 0, 0, 0.2301], ["O", "6c", 0, 0, 0.436], ["O", "18f", 0.0057, 0.2589, 0.9526], ["O", "18f", 0.0161, 0.2803, 0.138]], "relaxed_in": "r²SCAN", "starting_structure": "a guess, made by putting other elements into a known structure and scaling its cell"}, "ground_state": {"method": "r²SCAN", "program": "dft", "energy_above_hull_meV_per_atom": 146, "magnetic_order": "none"}, "notes_on_the_results": {"notes": ["The electrons are so heavy that they may hop rather than move in bands, which the calculation assumes.", "The bands have a gap of 2.85 eV, against a gap of 2.86 eV without spin–orbit coupling.", "Within 0.3 eV of their bottom, the conduction bands have minima at a point near k = (0.61, −0.31, 0.67) (2 valleys) and at the zone-boundary point k = (0, 0, 1.5) (one valley, 0.04 eV higher). Here k is in the reciprocal axes of the conventional cell. Valleys with a barrier of under 15 meV between them count as one. Where two bands cross, the interpolation can make the crossing look like a valley.", "The sums count the calculated bands' states within 1.2 eV of the band edges, with BoltzTraP2's limit on the Fermi function's argument (fd._FD_XMAX) set to 60. For the second set, our script finds the mean squared velocity at each energy in bins of 0.005 meV, on up to eight randomly shifted k-meshes.", "BoltzTraP2 interpolated the bands from 482 k-points that symmetry leaves distinct, and misses further points near the edges by about 2 meV. The crystal's lattice planes lie up to 8.5 Å apart, so each k-point near a band edge was put on a line of 16 across the zone, at right angles to those planes. As a check, the sums were repeated with lines of half as many, and with a Fourier series that is smoother from one line to the next, each time with other random shifts. That changes the given tables of Seebeck coefficients and conductivities by 2% or less, with a coefficient's size taken as at least 86 μV/K and at most 500.", "The highest power factor is sought among the dopings of 10¹⁷ to 10²¹ per cm³ that give the coefficient the carriers' own sign, and leave the Fermi level within 0.5 eV of the gap. At 300, 600 and 900 K it is still rising at one of those limits."]}, "run_times": {"this_property": ["r²SCAN+SOC single point with band energies, 2 runs (25 atoms, 32 k-points): 29 s (bands at 35 k-points) and 88 s (bands at 163 k-points) on 16 vCPUs (AMD EPYC).", "r²SCAN+SOC single point with band energies, 2 runs (25 atoms, 32 k-points, bands at 165 k-points): 3.6 to 6.5 min each on 16 vCPUs (Intel Xeon).", "BoltzTraP2, band interpolation and Boltzmann transport, 3 runs (25 atoms, 28 bands): from 55 s (242 irreducible k-points) to 58 s (482 irreducible k-points) on 4 vCPUs (AMD EPYC), summing to 2.8 min.", "BoltzTraP2, band interpolation and search for valleys (25 atoms, 28 bands, 158 irreducible k-points): 3 s on 4 vCPUs (AMD EPYC).", "Together these used 3.4 vCPU-hours."]}}